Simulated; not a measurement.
{"formula": "ThRhSiH", "space_group": "P4/nmm", "property": "Bader charges", "method": {"name": "r²SCAN, with Bader's analysis of the density", "program": "our DFT code", "known_error": "In our tests on over 100 crystals, our DFT code's and VASP's mean charges of an element differed by 0.01 e in the median, and by about 0.3 e at most, in perchlorates, where our DFT code's match a calculation with all the electrons."}, "notes": ["A Bader charge is not an oxidation state: in a salt it's usually smaller, and in an alloy it also counts how the atoms share the space.", "Our own script averages the atoms' charges, and gives any maximum of the density on a bond between two like atoms of a non-metal or metalloid to those atoms.", "Electrons between the atoms, as in an electride, count as an atom's unless the density has a maximum there.", "The values leave out spin–orbit coupling."], "values": {"mean_charges_e": {"Th": 1.88, "Rh": -1.02, "Si": -0.15, "H": -0.71}, "mean_basin_volumes_Å3": {"Th": 21.2, "Rh": 17.9, "Si": 16.5, "H": 7.4}}, "structure": {"origin_choice": 2, "cell": {"a": 4.081, "c": 7.567}, "sites": [["Th", "2c", 0.25, 0.25, 0.327], ["Rh", "2a", 0.75, 0.25, 0], ["Si", "2c", 0.25, 0.25, 0.8271], ["H", "2b", 0.75, 0.25, 0.5]], "relaxed_in": "r²SCAN", "starting_structure": "a calculated one from the Alexandria database"}, "ground_state": {"method": "r²SCAN", "program": "our DFT code", "energy_above_hull_meV_per_atom": 0, "magnetic_order": "none"}, "run_times": {"this_property": ["Our DFT code, r²SCAN single point with Bader charges (8 atoms, 720 k-points): 47 s on 4 vCPUs (Intel Xeon)."]}}